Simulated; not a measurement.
{"series": "Selective deposition: Mo(MeCp)(CO)₂(NO) [dicarbonyl(methylcyclopentadienyl)(nitrosyl)molybdenum], with no inhibitor, on two surfaces. The first is each member in turn, and the second is amorphous SiO₂ with 4.1 OH per nm²", "what_changes": "the first surface", "about": "These values are gathered from the members' own records, and the series may have further members that aren't given here. A pair of members is compared in the methods that have both. The methods disagree on it if two put it in opposite orders, each by more than any stated margin, and it's otherwise too close to tell if one is within that margin. Signs are counted likewise. A percentage is null where the mean size is within the margin. Agreement between methods doesn't show that they're right.", "quantities": [{"quantity": "log₁₀ of the precursor's uptake on the first surface over that on the second, at 250 °C", "methods_and_checks": ["Plane-wave PAW DFT, on periodic slabs. Learned potentials quenched any glass and proposed the poses and paths, and r²SCAN+rVV10 refined the lowest, so it gives the structures, bond lengths and charges. The other functionals' energies are single points on those structures, with hybrids only where the slab has a gap. A lower pose or path may exist, and only a few sorts of first reaction were searched. Rates are by transition-state theory, with the precursor at 10 Pa, and some vibrations only estimated. They can't exceed the collisions, so methods that reach that limit agree whatever their barriers. The precursor's uptake is how often an empty site gains it for at least a second. Where the bound molecule stays that long, every collision is assumed to count, less any that a calculated saddle before that state turns back. Otherwise it's the collisions times the chance of its likeliest reaction that leaves its central atom there. It has a range where a product can fall back or carry that atom off, or where the whole molecule, if it ignored its neighbours, would fill most sites but leaves within a second, as the further step that uses that state up takes a second or no time. Where r²SCAN+rVV10 has a by-product leave within that second, its calculated exit is the further step, and gives no range. A method that gives a member such a range has no value for it, so the tallies leave it out, and can overstate the agreement. An H that splits off on a metal is assumed not to return. rev-vdW-DF2 and optB88-vdW are close kin, so their agreement shows little. A star marks what is bound to the surface, and ·H a molecule or ligand that has taken up a hydrogen. This method's transition states missed our check against measurements: r²SCAN+rVV10 put 18 of 19, mostly of small molecules on silicon and metals, lower against the gas than experiments do, and was off by 0.38 eV on average (76% of their mean size, or 3.7 decades in a rate at 250 °C), and rev-vdW-DF2 by 0.30 eV (59%). A second check judged r²SCAN+rVV10's mean errors by pass marks that we fixed beforehand. Its measurements are mostly of small molecules, and its desorptions mostly of weakly bound ones, near 200 K. The 55 free-energy barriers to desorption from metals were 22% off, mostly too high, which passes, but is no better than guessing one value for all (rev-vdW-DF2 was 30% off, mostly too low, and misses). Without Au and Ag r²SCAN+rVV10's error is 32%, which would miss. The 31 on bare oxides and graphite were 18% off, which passes (rev-vdW-DF2 was 29% off, and misses). The 20 prefactors of desorption were 1.5 decades off, mostly too high, which only just passes, but is no better than guessing one value for all. The 16 free-energy barriers to a first reaction on metals were 26% off, mostly too low, which misses (rev-vdW-DF2 was 26% off, mostly too low, and misses). The 14 free-energy barriers to a layer's decomposition on metals were 51% off, mostly too high, which misses, and is no better than guessing one value for all (rev-vdW-DF2 was 50% off, and misses). The worst was four times too high, in a perfect layer that left its fragments no free site, and 3 more layers gave no value. The 10 chances that a precursor reacts at a collision were 4.2 decades off, too high in 8, which misses, and is no better than guessing one value for all (rev-vdW-DF2 was 4.0 decades off, too high in 8, and misses). About half of those references are our estimates from the dose that saturates a face, whereas the calculation is for its best site. The 12 chances that H₂ or CH₄ reacts at a collision with a metal were 1.6 decades off, too high in 12, which passes (rev-vdW-DF2 was 1.0 decades off, too high in 10, and passes). The 43 full layers' densities were 27% off, which misses. On metals the outcome was right for 42 of 43 molecules that react on heating, and 18 of 27 that leave whole, which misses. Another 5 of its slowest cases hadn't ended. No rate was checked for a precursor of Mo, Ru or Hf, on a native oxide, or for any precursor on a layer. Such calculations failed our test of whether they predict a measured selectivity. A kinetic rule, which we fixed beforehand, turned their energies into a call of growth on one surface, on the other, or with no selectivity. It was right for 22 of 50 published cases (44%), where always saying “no selectivity” is right for 25. Of the 25 selective cases it got 6 and had 3 backwards, and it called 9 of the other 25 selective. Where all the functionals agreed it was right for 19 of 38. On 24 further cases it got 11, as does that same guess. This tests the slabs, the energies and that rule together, and says nothing of any one energy's accuracy. The simpler comparisons of rates that are given here weren't tested themselves, and neither they nor the methods' agreement should be read as a forecast of whether or where a film grows. Each surface is one small, ideal patch, which is taken to stay as it is. A rate is that of the most reactive site that was found, however scarce, so a face with few such sites can seem as reactive as one with many. Steps, grain boundaries, dirt, later reactions, the precursor's decomposition in the gas and the growth of nuclei are left out, so a ratio of first steps' rates isn't a film's selectivity."], "members": [{"member": "Cu₂O(100) with 5.6 bridging OH per nm² (a model of copper's native oxide)", "note": "By r²SCAN+rVV10, on oxidised Cu the precursor is taken up by reacting (O–H* + Mo(MeCp)(CO)₂(NO) → O–Mo(CO)₂(NO)* + MeCpH), at about 10^-3 s⁻¹. On SiO₂ the precursor is taken up by reacting (O–H* + Mo(MeCp)(CO)₂(NO) → O–Mo(CO)₂(NO)* + MeCpH), at about 10^-8 s⁻¹. Its calculated uptake is at least tenfold faster on oxidised Cu by all 4 methods. It's under 10^-4 s⁻¹ on both by rev-vdW-DF2, optB88-vdW and HSE06-D3(BJ). Its binding on oxidised Cu has these doubts. D3's coefficients for Mo switch near these structures, by a step of about 0.14 eV for each such atom, so HSE06-D3(BJ)'s values are less sure. Its binding on SiO₂ has these doubts. D3's coefficients for Mo switch near these structures, by a step of about 0.09 eV for each such atom, so HSE06-D3(BJ)'s values are less sure.", "r²SCAN+rVV10": 4.2, "rev-vdW-DF2": 2.2, "optB88-vdW": 1.4, "HSE06-D3(BJ)": 2.2}, {"member": "Si(100)-(2×1), with one H on each dimer atom", "note": "By r²SCAN+rVV10, on H-terminated Si the precursor is taken up by reacting (Mo(MeCp)(CO)₂(NO) → Mo(MeCp)(CO)(NO)* + CO), at under 10^-10 s⁻¹. On SiO₂ the precursor is taken up by reacting (O–H* + Mo(MeCp)(CO)₂(NO) → O–Mo(CO)₂(NO)* + MeCpH), at about 10^-8 s⁻¹. Its calculated uptake is at least tenfold faster on SiO₂ by all 5 methods. It's under 10^-4 s⁻¹ on both by all 5 methods. Its binding on H-terminated Si has these doubts. D3's coefficients for Mo switch near these structures, by a step of about 0.10 eV for each such atom, so HSE06-D3(BJ)'s values are less sure. Its binding on SiO₂ has these doubts. D3's coefficients for Mo switch near these structures, by a step of about 0.09 eV for each such atom, so HSE06-D3(BJ)'s values are less sure. Our H-terminated Si(100) is taken to keep all its H, but a dimer's loss of H₂ costs only 2.2 eV on average in r²SCAN+rVV10. So a hot face has some bare dimers, whose reactions are left out, and can outweigh those that are given.", "r²SCAN+rVV10": -2.8, "rev-vdW-DF2": -1.7, "optB88-vdW": -3.5, "HSE06-D3(BJ)": -2.5, "ωB97M-V": -2.4}, {"member": "TiN(111), with a full layer of O in the places of the next N, and H on one O in three", "note": "By r²SCAN+rVV10, on oxidised TiN the precursor is taken up by reacting (O–H* + Mo(MeCp)(CO)₂(NO) → O–Mo(CO)₂(NO)* + MeCpH), at about 10^-8 s⁻¹. On oxidised TiN that reaction may have an easier way than the one that is given, so the rate may be too low. On SiO₂ the precursor is taken up by reacting (O–H* + Mo(MeCp)(CO)₂(NO) → O–Mo(CO)₂(NO)* + MeCpH), at about 10^-8 s⁻¹. Its calculated uptake is within tenfold on the two by all 3 methods. It's under 10^-4 s⁻¹ on both by all 3 methods. Its reaction on oxidised TiN has these doubts. Its binding on SiO₂ has these doubts. D3's coefficients for Mo switch near these structures, by a step of about 0.09 eV for each such atom, so HSE06-D3(BJ)'s values are less sure. Our oxidised TiN ends in a closed, ordered layer, in which each O is bonded to three Ti, with no terminal OH or open Ti. In r²SCAN+rVV10 at 250 °C, eight inhibitors reacted 3 to 26 decades more slowly on it than on our amorphous TiO₂, so a real, disordered oxide on TiN may be far more reactive.", "r²SCAN+rVV10": 0.1, "rev-vdW-DF2": 0.2, "optB88-vdW": 0.1}, {"member": "amorphous MoO₃ with 4.1 OH per nm² (a model of molybdenum's native oxide)", "note": "By r²SCAN+rVV10, on oxidised Mo the precursor is taken up by reacting (Mo(MeCp)(CO)₂(NO) → Mo(MeCp)(CO)(NO)* + CO), at very roughly 10^1 s⁻¹. On oxidised Mo the top is approximate, so the rate is rough. On SiO₂ the precursor is taken up by reacting (O–H* + Mo(MeCp)(CO)₂(NO) → O–Mo(CO)₂(NO)* + MeCpH), at about 10^-8 s⁻¹. Its calculated uptake is at least tenfold faster on oxidised Mo by all 4 methods. Its binding on oxidised Mo has these doubts. In r²SCAN+rVV10 both the bound molecule and the face have gained spin, so an electron has probably moved between them, and the binding includes that. D3's coefficients for Mo switch near these structures, by a step of about 0.18 eV for each such atom, so HSE06-D3(BJ)'s values are less sure. The single point of the bound molecule has a force of 0.09 eV/Å, where the run that made its structure had 0.02. Its reaction on oxidised Mo has these doubts. Its top is the highest structure on the lowest way through all that DFT's search calculated, and may be no true saddle. Its binding on SiO₂ has these doubts. D3's coefficients for Mo switch near these structures, by a step of about 0.09 eV for each such atom, so HSE06-D3(BJ)'s values are less sure.", "r²SCAN+rVV10": 8.2, "rev-vdW-DF2": 8.6, "optB88-vdW": 9.0, "HSE06-D3(BJ)": 6.0}, {"member": "amorphous Si₃N₄ with 4.3 NH₂ and 4.3 NH per nm²", "note": "By r²SCAN+rVV10, on Si₃N₄ the precursor is taken up by reacting (Mo(MeCp)(CO)₂(NO) → Mo(MeCp)(CO)(NO)* + CO), at about 10^-6 s⁻¹. On SiO₂ the precursor is taken up by reacting (O–H* + Mo(MeCp)(CO)₂(NO) → O–Mo(CO)₂(NO)* + MeCpH), at about 10^-8 s⁻¹. Its calculated uptake is at least tenfold faster on Si₃N₄ by all 5 methods. It's under 10^-4 s⁻¹ on both by all 5 methods. Its binding on Si₃N₄ has these doubts. D3's coefficients for Mo switch near these structures, by a step of about 0.09 eV for each such atom, so HSE06-D3(BJ)'s values are less sure. Its binding on SiO₂ has these doubts. D3's coefficients for Mo switch near these structures, by a step of about 0.09 eV for each such atom, so HSE06-D3(BJ)'s values are less sure.", "r²SCAN+rVV10": 1.5, "rev-vdW-DF2": 1.9, "optB88-vdW": 1.0, "HSE06-D3(BJ)": 2.0, "ωB97M-V": 3.1}, {"member": "amorphous WO₃ with 4.1 OH per nm² (a model of tungsten's native oxide)", "note": "By r²SCAN+rVV10, on oxidised W the precursor is taken up by reacting (O–H* + Mo(MeCp)(CO)₂(NO) → O–Mo(CO)₂(NO)* + MeCpH), at about 10^-1 s⁻¹. On oxidised W that reaction may have an easier way than the one that is given, so the rate may be too low. On SiO₂ the precursor is taken up by reacting (O–H* + Mo(MeCp)(CO)₂(NO) → O–Mo(CO)₂(NO)* + MeCpH), at about 10^-8 s⁻¹. Its calculated uptake is at least tenfold faster on oxidised W by all 4 methods. Its binding on oxidised W has these doubts. D3's coefficients for W switch near these structures, by a step of about 0.13 eV for each such atom, so HSE06-D3(BJ)'s values are less sure. Its reaction on oxidised W has these doubts. Another proposed path, which might be lower, came to nothing in DFT. Its binding on SiO₂ has these doubts. D3's coefficients for Mo switch near these structures, by a step of about 0.09 eV for each such atom, so HSE06-D3(BJ)'s values are less sure.", "r²SCAN+rVV10": 6.2, "rev-vdW-DF2": 7.1, "optB88-vdW": 6.1, "HSE06-D3(BJ)": 6.5}, {"member": "bare C54-TiSi₂(001)", "note": "By r²SCAN+rVV10, on TiSi₂(001) the precursor binds by 4.6 eV and stays, and is assumed to be taken up at every collision, which is an upper limit, as any barrier on its way in is left out. On TiSi₂(001) its bound state already has a bond far longer than in the gas, and so is partly reacted. On SiO₂ the precursor is taken up by reacting (O–H* + Mo(MeCp)(CO)₂(NO) → O–Mo(CO)₂(NO)* + MeCpH), at about 10^-8 s⁻¹. Its calculated uptake is at least tenfold faster on TiSi₂(001) by all 3 methods. Its binding on TiSi₂(001) has these doubts. The bound molecule has a bond far longer than in the gas (N–O, by 26%), so it's only loosely called whole. Its binding on SiO₂ has these doubts. D3's coefficients for Mo switch near these structures, by a step of about 0.09 eV for each such atom, so HSE06-D3(BJ)'s values are less sure.", "r²SCAN+rVV10": 11.8, "rev-vdW-DF2": 13.4, "optB88-vdW": 9.9}, {"member": "bare Co(0001)", "note": "By r²SCAN+rVV10, on Co(0001) the precursor binds by 3.2 eV and stays, and is assumed to be taken up at every collision, which is an upper limit, as any barrier on its way in is left out. On SiO₂ the precursor is taken up by reacting (O–H* + Mo(MeCp)(CO)₂(NO) → O–Mo(CO)₂(NO)* + MeCpH), at about 10^-8 s⁻¹. Its calculated uptake is at least tenfold faster on Co(0001) by all 3 methods. Its binding on SiO₂ has these doubts. D3's coefficients for Mo switch near these structures, by a step of about 0.09 eV for each such atom, so HSE06-D3(BJ)'s values are less sure.", "r²SCAN+rVV10": 11.8, "rev-vdW-DF2": 13.4, "optB88-vdW": 9.9}, {"member": "bare Cu(111)", "note": "By r²SCAN+rVV10, on Cu(111) the precursor is taken up by reacting (Mo(MeCp)(CO)₂(NO) → O* + C₈H₇MoNO₂*), at about 10^4 s⁻¹. On SiO₂ the precursor is taken up by reacting (O–H* + Mo(MeCp)(CO)₂(NO) → O–Mo(CO)₂(NO)* + MeCpH), at about 10^-8 s⁻¹. Its calculated uptake is at least tenfold faster on Cu(111) by all 3 methods. Its reaction on Cu(111) has these doubts. Its reaction energy is that of a lower form of the product, to which no way was calculated. Its binding on SiO₂ has these doubts. D3's coefficients for Mo switch near these structures, by a step of about 0.09 eV for each such atom, so HSE06-D3(BJ)'s values are less sure.", "r²SCAN+rVV10": 11.2}, {"member": "bare Mo(110)", "note": "By r²SCAN+rVV10, on Mo(110) the precursor binds by 6.8 eV and stays, and is assumed to be taken up at every collision, which is an upper limit, as any barrier on its way in is left out. On Mo(110) its bound state already has a bond far longer than in the gas, and so is partly reacted. On SiO₂ the precursor is taken up by reacting (O–H* + Mo(MeCp)(CO)₂(NO) → O–Mo(CO)₂(NO)* + MeCpH), at about 10^-8 s⁻¹. Its calculated uptake is at least tenfold faster on Mo(110) by all 3 methods. Its binding on Mo(110) has these doubts. The bound molecule has a bond far longer than in the gas (N–O, by 24%), so it's only loosely called whole. Its binding on SiO₂ has these doubts. D3's coefficients for Mo switch near these structures, by a step of about 0.09 eV for each such atom, so HSE06-D3(BJ)'s values are less sure.", "r²SCAN+rVV10": 11.8, "rev-vdW-DF2": 13.4, "optB88-vdW": 9.9}, {"member": "bare Pt(111)", "note": "By r²SCAN+rVV10, on Pt(111) the precursor binds by 3.3 eV and stays, and is assumed to be taken up at every collision, which is an upper limit, as any barrier on its way in is left out. On SiO₂ the precursor is taken up by reacting (O–H* + Mo(MeCp)(CO)₂(NO) → O–Mo(CO)₂(NO)* + MeCpH), at about 10^-8 s⁻¹. Its calculated uptake is at least tenfold faster on Pt(111) by all 3 methods. Its binding on Pt(111) has these doubts. The program warned of the electronic state or energy of the bound molecule (unconfirmed nonmagnetic state). Its binding on SiO₂ has these doubts. D3's coefficients for Mo switch near these structures, by a step of about 0.09 eV for each such atom, so HSE06-D3(BJ)'s values are less sure.", "r²SCAN+rVV10": 11.8, "rev-vdW-DF2": 13.4, "optB88-vdW": 9.9}, {"member": "bare Ru(0001)", "note": "By r²SCAN+rVV10, on Ru(0001) the precursor binds by 5.0 eV and stays, and is assumed to be taken up at every collision, which is an upper limit, as any barrier on its way in is left out. On SiO₂ the precursor is taken up by reacting (O–H* + Mo(MeCp)(CO)₂(NO) → O–Mo(CO)₂(NO)* + MeCpH), at about 10^-8 s⁻¹. Its calculated uptake is at least tenfold faster on Ru(0001) by all 3 methods. Its binding on SiO₂ has these doubts. D3's coefficients for Mo switch near these structures, by a step of about 0.09 eV for each such atom, so HSE06-D3(BJ)'s values are less sure.", "r²SCAN+rVV10": 11.8, "rev-vdW-DF2": 13.4, "optB88-vdW": 9.9}, {"member": "bare TiN(100)", "note": "By r²SCAN+rVV10, on TiN(100) the precursor binds by 3.0 eV and stays, and is assumed to be taken up at every collision, which is an upper limit, as any barrier on its way in is left out. On SiO₂ the precursor is taken up by reacting (O–H* + Mo(MeCp)(CO)₂(NO) → O–Mo(CO)₂(NO)* + MeCpH), at about 10^-8 s⁻¹. Its calculated uptake is at least tenfold faster on TiN(100) by all 3 methods. Its binding on SiO₂ has these doubts. D3's coefficients for Mo switch near these structures, by a step of about 0.09 eV for each such atom, so HSE06-D3(BJ)'s values are less sure.", "r²SCAN+rVV10": 11.8, "rev-vdW-DF2": 13.4, "optB88-vdW": 9.9}, {"member": "wurtzite CoO(0001) with 5.7 bridging OH per nm² (a model of cobalt's native oxide)", "note": "By r²SCAN+rVV10, on oxidised Co the precursor is taken up by reacting (O–H* + Mo(MeCp)(CO)₂(NO) → O–Mo(CO)₂(NO)* + MeCpH), at about 10^-2 s⁻¹, or at about 10^0 s⁻¹ if the product of another path (Mo(MeCp)(CO)₂(NO) → MoC₈H₇NO₃*, with new covalent bonds), which can fall back, is used up at once. On oxidised Co that reaction may have an easier way than the one that is given, so the rate may be too low. On SiO₂ the precursor is taken up by reacting (O–H* + Mo(MeCp)(CO)₂(NO) → O–Mo(CO)₂(NO)* + MeCpH), at about 10^-8 s⁻¹. Its calculated uptake is at least tenfold faster on oxidised Co by all 4 methods. Its binding on oxidised Co has these doubts. D3's coefficients for Mo switch near these structures, by a step of about 0.12 eV for each such atom, so HSE06-D3(BJ)'s values are less sure. Its reaction on oxidised Co has these doubts. Its saddle is very loose, or another motion's. Its binding on SiO₂ has these doubts. D3's coefficients for Mo switch near these structures, by a step of about 0.09 eV for each such atom, so HSE06-D3(BJ)'s values are less sure. On the cobalt oxide, rev-vdW-DF2 and optB88-vdW nearly close the slab's gap (to 0.1 and 0.2 eV, against 0.9 in r²SCAN+rVV10 and 2.6 in HSE06-D3(BJ)), so their values there deserve less trust. For two layers' loss by heat they put the products 0.4 to 1.1 eV (18 to 36%) below r²SCAN+rVV10's, where HSE06-D3(BJ) put them 0.3 eV above.", "rev-vdW-DF2": 8.0, "optB88-vdW": 6.9}]}, {"quantity": "the precursor's binding energy on the first clean surface less that on the second, in eV, which is negative where the first binds it more strongly", "methods_and_checks": ["Plane-wave PAW DFT, on periodic slabs. Learned potentials quenched any glass and proposed the poses and paths, and r²SCAN+rVV10 refined the lowest, so it gives the structures, bond lengths and charges. The other functionals' energies are single points on those structures, with hybrids only where the slab has a gap. A lower pose or path may exist, and only a few sorts of first reaction were searched. This method's transition states missed our check against measurements: r²SCAN+rVV10 put 18 of 19, mostly of small molecules on silicon and metals, lower against the gas than experiments do, and was off by 0.38 eV on average (76% of their mean size, or 3.7 decades in a rate at 250 °C), and rev-vdW-DF2 by 0.30 eV (59%). A second check judged r²SCAN+rVV10's mean errors by pass marks that we fixed beforehand. Its measurements are mostly of small molecules, and its desorptions mostly of weakly bound ones, near 200 K. The 55 free-energy barriers to desorption from metals were 22% off, mostly too high, which passes, but is no better than guessing one value for all (rev-vdW-DF2 was 30% off, mostly too low, and misses). Without Au and Ag r²SCAN+rVV10's error is 32%, which would miss. The 31 on bare oxides and graphite were 18% off, which passes (rev-vdW-DF2 was 29% off, and misses). The 20 prefactors of desorption were 1.5 decades off, mostly too high, which only just passes, but is no better than guessing one value for all. The 16 free-energy barriers to a first reaction on metals were 26% off, mostly too low, which misses (rev-vdW-DF2 was 26% off, mostly too low, and misses). The 14 free-energy barriers to a layer's decomposition on metals were 51% off, mostly too high, which misses, and is no better than guessing one value for all (rev-vdW-DF2 was 50% off, and misses). The worst was four times too high, in a perfect layer that left its fragments no free site, and 3 more layers gave no value. The 10 chances that a precursor reacts at a collision were 4.2 decades off, too high in 8, which misses, and is no better than guessing one value for all (rev-vdW-DF2 was 4.0 decades off, too high in 8, and misses). About half of those references are our estimates from the dose that saturates a face, whereas the calculation is for its best site. The 12 chances that H₂ or CH₄ reacts at a collision with a metal were 1.6 decades off, too high in 12, which passes (rev-vdW-DF2 was 1.0 decades off, too high in 10, and passes). The 43 full layers' densities were 27% off, which misses. On metals the outcome was right for 42 of 43 molecules that react on heating, and 18 of 27 that leave whole, which misses. Another 5 of its slowest cases hadn't ended. No rate was checked for a precursor of Mo, Ru or Hf, on a native oxide, or for any precursor on a layer. These are calculated steps on ideal slabs, and no forecast of whether or where a film grows, even where the methods agree. A rule that we built on such steps called 22 of 50 published cases of selective deposition rightly (44%), where always saying “no selectivity” gets 25."], "members": [{"member": "Cu₂O(100) with 5.6 bridging OH per nm² (a model of copper's native oxide)", "note": "Its binding on oxidised Cu has these doubts. D3's coefficients for Mo switch near these structures, by a step of about 0.14 eV for each such atom, so HSE06-D3(BJ)'s values are less sure. Its binding on SiO₂ has these doubts. D3's coefficients for Mo switch near these structures, by a step of about 0.09 eV for each such atom, so HSE06-D3(BJ)'s values are less sure.", "r²SCAN+rVV10": 0.27, "rev-vdW-DF2": 0.32, "optB88-vdW": 0.46, "HSE06-D3(BJ)": 0.29}, {"member": "Si(100)-(2×1), with one H on each dimer atom", "note": "Its binding on H-terminated Si has these doubts. D3's coefficients for Mo switch near these structures, by a step of about 0.10 eV for each such atom, so HSE06-D3(BJ)'s values are less sure. Its binding on SiO₂ has these doubts. D3's coefficients for Mo switch near these structures, by a step of about 0.09 eV for each such atom, so HSE06-D3(BJ)'s values are less sure. Our H-terminated Si(100) is taken to keep all its H, but a dimer's loss of H₂ costs only 2.2 eV on average in r²SCAN+rVV10. So a hot face has some bare dimers, whose reactions are left out, and can outweigh those that are given.", "r²SCAN+rVV10": 0.6, "rev-vdW-DF2": 0.51, "optB88-vdW": 0.68, "HSE06-D3(BJ)": 0.63, "ωB97M-V": 0.63}, {"member": "TiN(111), with a full layer of O in the places of the next N, and H on one O in three", "note": "Its binding on SiO₂ has these doubts. D3's coefficients for Mo switch near these structures, by a step of about 0.09 eV for each such atom, so HSE06-D3(BJ)'s values are less sure. Our oxidised TiN ends in a closed, ordered layer, in which each O is bonded to three Ti, with no terminal OH or open Ti. In r²SCAN+rVV10 at 250 °C, eight inhibitors reacted 3 to 26 decades more slowly on it than on our amorphous TiO₂, so a real, disordered oxide on TiN may be far more reactive.", "r²SCAN+rVV10": 0.25, "rev-vdW-DF2": 0.23, "optB88-vdW": 0.38}, {"member": "amorphous MoO₃ with 4.1 OH per nm² (a model of molybdenum's native oxide)", "note": "Its binding on oxidised Mo has these doubts. In r²SCAN+rVV10 both the bound molecule and the face have gained spin, so an electron has probably moved between them, and the binding includes that. D3's coefficients for Mo switch near these structures, by a step of about 0.18 eV for each such atom, so HSE06-D3(BJ)'s values are less sure. The single point of the bound molecule has a force of 0.09 eV/Å, where the run that made its structure had 0.02. Its binding on SiO₂ has these doubts. D3's coefficients for Mo switch near these structures, by a step of about 0.09 eV for each such atom, so HSE06-D3(BJ)'s values are less sure.", "r²SCAN+rVV10": -0.06, "rev-vdW-DF2": 0.09, "optB88-vdW": 0.07, "HSE06-D3(BJ)": 0.1}, {"member": "amorphous Si₃N₄ with 4.3 NH₂ and 4.3 NH per nm²", "note": "Its binding on Si₃N₄ has these doubts. D3's coefficients for Mo switch near these structures, by a step of about 0.09 eV for each such atom, so HSE06-D3(BJ)'s values are less sure. Its binding on SiO₂ has these doubts. D3's coefficients for Mo switch near these structures, by a step of about 0.09 eV for each such atom, so HSE06-D3(BJ)'s values are less sure.", "r²SCAN+rVV10": 0.3, "rev-vdW-DF2": 0.28, "optB88-vdW": 0.41, "HSE06-D3(BJ)": 0.32, "ωB97M-V": 0.38}, {"member": "amorphous WO₃ with 4.1 OH per nm² (a model of tungsten's native oxide)", "note": "Its binding on oxidised W has these doubts. D3's coefficients for W switch near these structures, by a step of about 0.13 eV for each such atom, so HSE06-D3(BJ)'s values are less sure. Its binding on SiO₂ has these doubts. D3's coefficients for Mo switch near these structures, by a step of about 0.09 eV for each such atom, so HSE06-D3(BJ)'s values are less sure.", "r²SCAN+rVV10": 0.3, "rev-vdW-DF2": 0.29, "optB88-vdW": 0.41, "HSE06-D3(BJ)": 0.57}, {"member": "bare C54-TiSi₂(001)", "note": "Its binding on TiSi₂(001) has these doubts. The bound molecule has a bond far longer than in the gas (N–O, by 26%), so it's only loosely called whole. Its binding on SiO₂ has these doubts. D3's coefficients for Mo switch near these structures, by a step of about 0.09 eV for each such atom, so HSE06-D3(BJ)'s values are less sure.", "r²SCAN+rVV10": -3.43, "rev-vdW-DF2": -3.18, "optB88-vdW": -2.81}, {"member": "bare Co(0001)", "note": "Its binding on SiO₂ has these doubts. D3's coefficients for Mo switch near these structures, by a step of about 0.09 eV for each such atom, so HSE06-D3(BJ)'s values are less sure.", "r²SCAN+rVV10": -2.08, "rev-vdW-DF2": -2.04, "optB88-vdW": -1.56}, {"member": "bare Cu(111)", "note": "Its binding on SiO₂ has these doubts. D3's coefficients for Mo switch near these structures, by a step of about 0.09 eV for each such atom, so HSE06-D3(BJ)'s values are less sure.", "r²SCAN+rVV10": -0.11, "rev-vdW-DF2": 0.3, "optB88-vdW": 0.6}, {"member": "bare Mo(110)", "note": "Its binding on Mo(110) has these doubts. The bound molecule has a bond far longer than in the gas (N–O, by 24%), so it's only loosely called whole. Its binding on SiO₂ has these doubts. D3's coefficients for Mo switch near these structures, by a step of about 0.09 eV for each such atom, so HSE06-D3(BJ)'s values are less sure.", "r²SCAN+rVV10": -5.65, "rev-vdW-DF2": -5.11, "optB88-vdW": -4.57}, {"member": "bare Pt(111)", "note": "Its binding on Pt(111) has these doubts. The program warned of the electronic state or energy of the bound molecule (unconfirmed nonmagnetic state). Its binding on SiO₂ has these doubts. D3's coefficients for Mo switch near these structures, by a step of about 0.09 eV for each such atom, so HSE06-D3(BJ)'s values are less sure.", "r²SCAN+rVV10": -2.12, "rev-vdW-DF2": -1.67, "optB88-vdW": -1.33}, {"member": "bare Ru(0001)", "note": "Its binding on SiO₂ has these doubts. D3's coefficients for Mo switch near these structures, by a step of about 0.09 eV for each such atom, so HSE06-D3(BJ)'s values are less sure.", "r²SCAN+rVV10": -3.83, "rev-vdW-DF2": -3.25, "optB88-vdW": -2.68}, {"member": "bare TiN(100)", "note": "Its binding on SiO₂ has these doubts. D3's coefficients for Mo switch near these structures, by a step of about 0.09 eV for each such atom, so HSE06-D3(BJ)'s values are less sure.", "r²SCAN+rVV10": -1.78, "rev-vdW-DF2": -1.24, "optB88-vdW": -1.18}, {"member": "wurtzite CoO(0001) with 5.7 bridging OH per nm² (a model of cobalt's native oxide)", "note": "Its binding on oxidised Co has these doubts. D3's coefficients for Mo switch near these structures, by a step of about 0.12 eV for each such atom, so HSE06-D3(BJ)'s values are less sure. Its binding on SiO₂ has these doubts. D3's coefficients for Mo switch near these structures, by a step of about 0.09 eV for each such atom, so HSE06-D3(BJ)'s values are less sure. On the cobalt oxide, rev-vdW-DF2 and optB88-vdW nearly close the slab's gap (to 0.1 and 0.2 eV, against 0.9 in r²SCAN+rVV10 and 2.6 in HSE06-D3(BJ)), so their values there deserve less trust. For two layers' loss by heat they put the products 0.4 to 1.1 eV (18 to 36%) below r²SCAN+rVV10's, where HSE06-D3(BJ) put them 0.3 eV above.", "r²SCAN+rVV10": 0.28, "rev-vdW-DF2": 0.48, "optB88-vdW": 0.58, "HSE06-D3(BJ)": 0.49}]}]}